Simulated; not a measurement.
{"formula": "Ag2HgGeSe3S", "space_group": "Cm", "property": "Seebeck coefficient against doping and temperature", "of": {"carriers": "electrons"}, "method": {"name": "Boltzmann equation at a constant relaxation time, on r²SCAN's bands with spin–orbit coupling and without rVV10", "program": "The DFT code and BoltzTraP2 26.3.1", "known_error": "In our tests on 18 doped crystals with gaps under 1 eV in r²SCAN, it missed 76 measured coefficients by 24 μV/K in the median, and nine in ten by under 100."}, "notes": ["BoltzTraP2 interpolated the bands from 337 k-points that symmetry leaves distinct, and misses further points near the edges by about 1 meV.", "The undoped values hang on the gap, and the coefficient above all on the assumption that electrons and holes have the same relaxation time. At 300 K they hold only for a perfect crystal, since a real one's defects can outnumber so few carriers.", "Each mass is that of one parabolic band with as many electrons and the same conductivity or Seebeck coefficient. Those are of the electrons alone, and count the undoped crystal's own among them.", "The values without an axis are for grains of all orientations side by side. In so low a symmetry the axes are the conductivity's principal ones, which are found anew at each doping and temperature.", "While one sign of carrier conducts, the coefficient depends on how the relaxation time changes with energy, and not on its length. The second set of values has scattering in proportion to the density of states, which in doped crystals missed measurements by more, nearly always falling short, and sometimes had the wrong sign.", "Doping only moves the Fermi level in the static crystal's bands, which is crude at 10²¹ per cm³. Phonon drag and polarons are left out, and whether the crystal can be so doped or so heated isn't calculated.", "The remaining notes are on the crystal's structure and ground state.", "r²SCAN+rVV10 puts Cu's and Ag's filled d levels too high, so such a compound's gap is typically 0.6 to 1.1 eV too narrow, and can close."], "caution": "Some of these results are doubtful; see the notes after them.", "values": {"net_doping_per_cm3": [1e+18, 1e+19, 1e+20, 1e+21], "seebeck_coefficient_microvolt_per_K": {"300 K": [-213, -76, -26, null], "600 K": [-235, -140, -58, null], "900 K": [-146, -167, -96, null]}, "seebeck_coefficient_with_scattering_by_density_of_states_microvolt_per_K": {"300 K": [-157, -32, 0, null], "600 K": [-211, -76, 1, null], "900 K": [-158, -106, -4, null]}, "seebeck_coefficient_by_axis_microvolt_per_K": {"best conducting": {"300 K": [-212, -74, -26, null], "600 K": [-220, -138, -59, null], "900 K": [-132, -162, -99, null]}, "second": {"300 K": [-212, -74, -27, null], "600 K": [-243, -137, -59, null], "900 K": [-151, -163, -100, null]}, "third": {"300 K": [-217, -80, -25, null], "600 K": [-251, -148, -56, null], "900 K": [-166, -179, -89, null]}}, "conductivity_over_relaxation_time_1e18_per_ohm_m_s": {"300 K": [0.23, 1.9, 11, null], "600 K": [0.29, 1.7, 11, null], "900 K": [0.99, 1.8, 10, null]}, "conductivity_over_relaxation_time_by_axis_1e18_per_ohm_m_s": {"best conducting": {"300 K": [0.32, 2.5, 14, null], "600 K": [0.4, 2.3, 14, null], "900 K": [1.3, 2.4, 13, null]}, "second": {"300 K": [0.22, 1.8, 9.7, null], "600 K": [0.27, 1.6, 9.4, null], "900 K": [0.9, 1.6, 9.0, null]}, "third": {"300 K": [0.16, 1.4, 8.7, null], "600 K": [0.21, 1.3, 8.6, null], "900 K": [0.74, 1.4, 8.2, null]}}, "undoped_seebeck_coefficient_microvolt_per_K": {"300 K": -339, "600 K": -190, "900 K": -136}, "undoped_seebeck_coefficient_with_scattering_by_density_of_states_microvolt_per_K": {"300 K": -527, "600 K": -254, "900 K": -164}, "undoped_seebeck_coefficient_by_axis_microvolt_per_K": {"best conducting": {"300 K": -238, "600 K": -156, "900 K": -120}, "second": {"300 K": -428, "600 K": -215, "900 K": -142}, "third": {"300 K": -451, "600 K": -224, "900 K": -157}}, "undoped_conductivity_over_relaxation_time_1e18_per_ohm_m_s": {"300 K": 0.0029, "600 K": 0.19, "900 K": 0.93}, "undoped_conductivity_over_relaxation_time_by_axis_1e18_per_ohm_m_s": {"best conducting": {"300 K": 0.0043, "600 K": 0.26, "900 K": 1.3}, "second": {"300 K": 0.0026, "600 K": 0.17, "900 K": 0.84}, "third": {"300 K": 0.0019, "600 K": 0.13, "900 K": 0.7}}, "undoped_carriers_of_each_sign_per_cm3": {"300 K": 9900000000000000.0, "600 K": 8.1e+17, "900 K": 5e+18}, "fermi_level_above_the_conduction_band_bottom_eV": {"300 K": [0.01, 0.13, 0.43, null], "600 K": [-0.03, 0.11, 0.42, null], "900 K": [0.0, 0.08, 0.39, null]}, "conductivity_mass_in_electron_masses": {"300 K": [0.12, 0.15, 0.26, null], "600 K": [0.14, 0.16, 0.27, null], "900 K": [0.18, 0.19, 0.28, null]}, "seebeck_mass_in_electron_masses": {"300 K": [0.11, 0.12, 0.19, null], "600 K": [0.12, 0.13, 0.21, null], "900 K": [0.14, 0.15, 0.25, null]}, "highest_power_factor_over_relaxation_time_1e10_W_per_m_K2_s": {"300 K": 1.2, "600 K": 4.7, "900 K": 14}, "doping_at_that_power_factor_per_cm3": {"300 K": 3e+18, "600 K": 1e+20, "900 K": 2e+20}, "seebeck_coefficient_at_that_power_factor_microvolt_per_K": {"300 K": -135, "600 K": -58, "900 K": -94}, "with_a_coefficient_of_at_least_100_microvolt_per_K": {"highest_power_factor_over_relaxation_time_1e10_W_per_m_K2_s": {"600 K": 3.4, "900 K": 8.4}, "doping_at_that_power_factor_per_cm3": {"600 K": 1e+19, "900 K": 8e+19}, "seebeck_coefficient_at_that_power_factor_microvolt_per_K": {"600 K": -124, "900 K": -101}}, "gap_of_these_bands_eV": 0.31}, "structure": {"cell": {"a": 8.222, "b": 8.218, "c": 7.162, "beta": 124.41}, "sites": [["Ag", "4b", 0, 0.2248, 0], ["Hg", "2a", 0.5645, 0, 0.491], ["Ge", "2a", 1.0341, 0, 0.4804], ["Se", "2a", 0.6822, 0, 0.2178], ["Se", "4b", 0.1244, 0.2282, 0.7251], ["S", "2a", 0.1595, 0, 0.2761]], "relaxed_in": "r²SCAN+rVV10", "starting_structure": "a calculated one from the Open Quantum Materials Database"}, "ground_state": {"method": "r²SCAN+rVV10", "program": "dft", "energy_above_hull_meV_per_atom": 24, "magnetic_order": "none"}, "notes_on_the_results": {"notes": ["The undoped crystal's own electrons and holes change the coefficient by 10 μV/K or more up to 10¹⁸ per cm³ at 600 K and up to 10¹⁹ at 900 K, and the second set's often at heavier doping and lower temperature too. Those values hang on the gap, and on giving electrons and holes the same relaxation time. r²SCAN usually makes a gap too narrow. HSE06 gives these bands a gap of 0.82 eV.", "The bands have a gap of 0.31 eV, against a gap of 0.32 eV without spin–orbit coupling.", "Within 0.3 eV of their bottom, the conduction bands have minima at Γ (one valley).", "A null Seebeck coefficient at one doping is where the Fermi level would lie over 0.5 eV beyond the gap, which wasn't calculated.", "The highest power factor is sought among the dopings of 10¹⁷ to 10²¹ per cm³ that give the coefficient the carriers' own sign, and leave the Fermi level within 0.5 eV of the gap. At 600 and 900 K it is still rising at one of those limits. At 600 and 900 K its coefficient is under 100 μV/K in size, so the carriers' own conduction of heat would leave a poor thermoelectric.", "The remaining notes are on the crystal's structure and ground state.", "The crystal's relaxation moved far from the starting structure."]}, "run_times": {"this_property": ["r²SCAN single point, 2 runs (8 atoms): 11 s (60 k-points) and 22 s (200 k-points) on 4 vCPUs (AMD EPYC).", "r²SCAN single point with band energies (8 atoms, 128 k-points, bands at 172 k-points): 17 s on 16 vCPUs (AMD EPYC).", "r²SCAN single point with band energies (8 atoms, 128 k-points, bands at 5 k-points): 13 s on 4 vCPUs (AMD EPYC).", "r²SCAN+SOC single point with band energies, 4 runs (8 atoms, 100 k-points): from 27 s (bands at 33 k-points) to 72 s (bands at 189 k-points) on 16 vCPUs (AMD EPYC), summing to 3.0 min.", "BoltzTraP2, band interpolation and Boltzmann transport (8 atoms, 12 bands, 337 irreducible k-points): 16 s on 4 vCPUs (AMD EPYC).", "BoltzTraP2, band interpolation and search for valleys (8 atoms, 12 bands, 337 irreducible k-points): 12 s on 4 vCPUs (AMD EPYC).", "Together these used 58 vCPU-minutes."]}}